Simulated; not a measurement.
{"material": "CaPb₃ on O-terminated diamond(111)", "family": "contacts to diamond", "design": {"semiconductor": "diamond", "face": "(111)", "contact": "CaPb3", "termination": "O"}, "name": "CaPb₃ on O-terminated diamond(111)", "semiconductor": "diamond", "semiconductor_face": "(111)", "contact": "CaPb3", "contact_structure": "relaxed from COD 5910096", "contact_space_group": "Pm-3m", "spin": "none, so any magnetic order is left out", "terminating_element": "O", "segregated_element": null, "method": "Periodic cells of alternating semiconductor and contact, each with two interfaces and its own orientation of the contact, which takes the strain. The learned potential PET-MAD chose each cell's endings and arrangement. Our DFT code then relaxed all but the semiconductor's middle in r²SCAN (PAW, 480 eV). A barrier joins r²SCAN's Fermi level to the bulk's HSE06 band edges through the electrostatic potential in that middle, with spin–orbit coupling in the valence edge. It and the interface energy are means of the cell's two interfaces. The interface energy is against the bulk semiconductor and the strained contact, whose strain energy is the learned potential's, at the chemical potentials given, which are in the middle of any range that is left free, and against the pure element for any added atoms. That with no reservoir has each cell at the potentials that favour it least, of those that the two crystals allow. A relaxation has settled once its forces are under 0.12 eV/Å and the next step promises under 0.03 eV, or once they are under 0.35 eV/Å and two steps have gained under 0.03 eV.", "check_against_measurements": {"summary": "This method failed its comparison with measurements on such contacts. Against published hole barriers of 38 contacts on bare or terminated diamond, it was 0.62 eV off (root mean square), and 0.31 eV too high on average. The difference between two contacts or terminations was 0.66 eV off, which ties with the 0.67 eV of predicting none. Compounds and interface energies are unchecked. That comparison came before terminated faces were made to keep their order, and a rerun of most of those cases was no better. The calculated gap is 5.30 eV, against a measured 5.47 (as quoted by Baumann and Nemanich, Journal of Applied Physics 83, 2072, 1998). So these values are this method's, and aren't known to be a real contact's.", "properties": {}}, "notes": ["the interface energy includes the added atoms' binding, against their own gas or crystal, so it can be negative", "every interface is clean and at 0 K; the search lets the outer 3 to 4 Å of each crystal mix, which for a reactive metal can take up most or all of the contact, as that may be only 11 Å thick", "the search is short and can miss the lowest arrangement, and the barriers have no image lowering or band bending", "the k-mesh is shifted to leave out the zone's centre, so states at a band's very edge aren't sampled; a negative barrier means that the Fermi level lies in the band, and its size is rough", "VASP supplied the band edges' small steps from the k-mesh to the true extrema, and the spin–orbit shift", "each face has one terminating atom for each of its outer atoms, and the search favoured arrangements that keep that layer on it under the contact"], "caution": "Some of these results are doubtful; see the notes after them.", "electron_barrier_eV": 4.13, "hole_barrier_eV": 1.16, "hse06_band_gap_eV": 5.3, "interface_energy_J_per_m2": -2.45, "interface_energy_with_no_reservoir_J_per_m2": -2.33, "values_are": "means over the cells", "cells_without_a_result": 0, "barrier_standard_error_eV": 0.37, "barrier_standard_error_is": "from the 0.52 eV by which such a contact's cells usually scatter", "chemical_potentials_against_the_elements_eV": {"C": 0.0, "Ca": -0.8, "Pb": -0.27}, "cells": [{"contact_face": "(111)", "contact_strains_percent": [-4.2, -4.2], "area_angstrom2": 38.4, "formula": "C154Ca5O14Pb13", "electron_barrier_eV": 4.13, "hole_barrier_eV": 1.17, "interface_energy_J_per_m2": -2.45, "k_mesh": [6, 6, 1], "largest_force_eV_per_angstrom": 0.172, "relaxation_settled": false, "thickest_mixed_layer_angstrom": 0.0, "contact_atoms": 18, "contact_atoms_over_3.6_angstrom_from_the_semiconductors": 12, "structure_from_the_learned_potential": {"lattice_angstrom": [[-1.259, 6.541, 0.0], [-5.035, -4.361, 0.0], [2.603, -1.204, 38.995]], "species": ["Pb", "Pb", "Pb", "Ca", "Ca", "Pb", "Pb", "O", "O", "O", "O", "O", "O", "O", "C", "C", "C", "C", "C", "C", "C", "C", "C", "C", "C", "C", "C", "C", "C", "C", "C", "C", "C", "C", "C", "C", "C", "C", "C", "C", "C", "C", "C", "C", "C", "C", "C", "C", "C", "C", "C", "C", "C", "C", "C", "C", "C", "C", "C", "C", "C", "C", "C", "C", "C", "C", "C", "C", "C", "C", "C", "C", "C", "C", "C", "C", "C", "C", "C", "C", "C", "C", "C", "C", "C", "C", "C", "C", "C", "C", "C", "C", "C", "C", "C", "C", "C", "C", "C", "C", "C", "C", "C", "C", "C", "C", "C", "C", "C", "C", "C", "C", "C", "C", "C", "C", "C", "C", "C", "C", "C", "C", "C", "C", "C", "C", "C", "C", "C", "C", "C", "C", "C", "C", "C", "C", "C", "C", "C", "C", "C", "C", "C", "C", "C", "C", "C", "C", "C", "C", "C", "C", "C", "C", "C", "C", "C", "C", "C", "C", "C", "C", "C", "C", "C", "C", "C", "C", "O", "O", "O", "O", "O", "O", "O", "Pb", "Pb", "Ca", "Ca", "Pb", "Pb", "Pb", "Pb", "Pb", "Pb", "Ca"], "cartesian_positions_angstrom": [[-1.084, 2.597, -16.488], [-4.232, 3.675, -16.516], [-1.713, 5.811, -16.319], [-3.586, 0.413, -16.694], [-2.454, 3.393, -13.412], [-4.92, -3.109, -13.313], [-3.794, 0.403, -13.313], [-3.789, 2.224, -12.02], [-1.315, 2.176, -11.957], [-3.683, -2.091, -11.928], [-5.198, -0.091, -11.912], [-2.368, -0.007, -11.898], [-6.258, 2.001, -11.866], [-2.547, 4.469, -11.807], [-3.778, 2.188, -10.608], [-1.262, 2.176, -10.568], [-3.768, -2.166, -10.558], [-5.055, -0.013, -10.551], [-2.506, 0.006, -10.548], [-6.285, 2.167, -10.529], [-2.523, 4.392, -10.502], [-3.783, 0.735, -10.051], [-5.026, 2.912, -10.032], [-2.521, 2.905, -10.029], [-5.04, -1.457, -10.019], [-1.255, 0.727, -10.008], [-2.525, -1.44, -9.975], [-1.25, 5.09, -9.961], [-3.782, 0.732, -8.497], [-5.039, -1.457, -8.487], [-2.522, 2.902, -8.49], [-5.033, 2.909, -8.491], [-1.258, 0.729, -8.48], [-2.527, -1.446, -8.466], [-1.255, 5.086, -8.458], [-2.522, 1.454, -7.971], [-3.785, -0.721, -7.963], [-5.033, 1.458, -7.96], [-5.035, -2.906, -7.968], [-1.26, 3.627, -7.962], [-3.78, 3.633, -7.968], [-1.259, -0.724, -7.953], [-2.52, 1.45, -6.428], [-3.781, -0.724, -6.425], [-5.031, -2.909, -6.425], [-5.033, 1.452, -6.422], [-1.258, -0.725, -6.418], [-1.26, 3.632, -6.425], [-3.775, 3.634, -6.428], [-3.775, -2.179, -5.909], [-6.292, 2.18, -5.905], [-2.518, 4.359, -5.909], [-3.777, 2.181, -5.91], [-5.036, -0.001, -5.908], [-1.259, 2.179, -5.91], [-2.52, -0.002, -5.908], [-5.03, -4.361, -4.364], [-3.772, -2.182, -4.369], [-2.515, 4.36, -4.37], [-3.772, 2.182, -4.369], [-2.514, -0.001, -4.368], [-1.254, 2.178, -4.365], [-5.033, -0.003, -4.368], [-5.029, -1.456, -3.852], [-1.255, 5.085, -3.853], [-3.774, 0.726, -3.854], [-5.031, 2.907, -3.852], [-1.255, 0.724, -3.852], [-2.515, 2.907, -3.853], [-2.514, -1.455, -3.854], [-5.036, -1.454, -2.313], [-1.259, 5.088, -2.313], [-3.777, 0.727, -2.313], [-5.036, 2.907, -2.313], [-1.259, 0.727, -2.313], [-2.518, 2.907, -2.313], [-2.518, -1.454, -2.313], [-3.777, -0.727, -1.799], [-5.036, 1.454, -1.799], [-2.518, 1.454, -1.799], [-3.777, 3.634, -1.799], [-5.036, -2.907, -1.799], [-1.259, 3.634, -1.799], [-1.259, -0.727, -1.799], [-3.777, -0.727, -0.257], [-5.036, 1.454, -0.257], [-2.518, 1.454, -0.257], [-3.777, 3.634, -0.257], [-5.036, -2.907, -0.257], [-1.259, 3.634, -0.257], [-1.259, -0.727, -0.257], [-2.518, 0.0, 0.257], [-3.777, 2.18, 0.257], [-1.259, 2.18, 0.257], [-2.518, 4.361, 0.257], [-3.777, -2.18, 0.257], [-5.036, 0.0, 0.257], [-1.259, 6.541, 0.257], [-2.518, 0.0, 1.799], [-3.777, 2.18, 1.799], [-1.259, 2.18, 1.799], [-2.518, 4.361, 1.799], [-3.777, -2.18, 1.799], [-5.036, 0.0, 1.799], [-1.259, 6.541, 1.799], [-1.259, 0.727, 2.313], [-2.518, 2.907, 2.313], [-5.036, -1.454, 2.313], [-1.259, 5.088, 2.313], [-2.518, -1.454, 2.313], [-3.777, 0.727, 2.313], [-5.036, 2.907, 2.313], [-1.256, 0.731, 3.856], [-2.516, 2.907, 3.853], [-5.038, -1.452, 3.846], [-1.257, 5.085, 3.854], [-2.518, -1.452, 3.852], [-3.774, 0.728, 3.855], [-5.036, 2.909, 3.856], [-1.257, -0.726, 4.367], [-5.033, 1.454, 4.369], [-3.782, -0.729, 4.362], [-3.774, 3.636, 4.368], [-5.035, -2.899, 4.367], [-1.257, 3.632, 4.363], [-2.517, 1.456, 4.368], [-5.039, 1.452, 5.91], [-1.257, -0.726, 5.91], [-3.782, -0.728, 5.905], [-5.04, -2.911, 5.908], [-1.263, 3.632, 5.901], [-3.779, 3.634, 5.91], [-2.519, 1.454, 5.905], [-2.522, 0.0, 6.418], [-1.257, 6.538, 6.422], [-1.263, 2.183, 6.422], [-3.785, -2.184, 6.427], [-3.777, 2.179, 6.42], [-5.041, -0.003, 6.424], [-2.516, 4.361, 6.425], [-2.525, -0.005, 7.952], [-5.034, -4.367, 7.955], [-1.26, 2.183, 7.961], [-3.776, 2.178, 7.964], [-3.784, -2.183, 7.968], [-2.522, 4.359, 7.964], [-5.042, -0.007, 7.967], [-1.261, 0.725, 8.456], [-2.526, -1.459, 8.468], [-3.781, 0.724, 8.476], [-5.037, 2.901, 8.484], [-2.517, 2.913, 8.488], [-1.262, 5.08, 8.485], [-5.042, -1.459, 8.495], [-1.257, 0.727, 9.96], [-2.531, -1.456, 9.976], [-3.775, 0.73, 10.006], [-5.034, 2.901, 10.019], [-1.26, 5.082, 10.027], [-2.52, 2.919, 10.031], [-5.046, -1.457, 10.044], [-1.289, -0.721, 10.503], [-2.497, 1.456, 10.526], [-3.775, -0.719, 10.542], [-5.036, -2.931, 10.541], [-5.035, 1.447, 10.567], [-3.786, 3.648, 10.556], [-1.265, 3.631, 10.598], [-1.362, -0.704, 11.808], [-2.345, 1.411, 11.866], [-3.694, -0.6, 11.894], [-5.044, -3.099, 11.901], [-3.82, 3.747, 11.928], [-5.067, 1.394, 11.955], [-1.306, 3.643, 12.011], [-4.772, -1.632, 13.29], [-3.563, 2.166, 13.311], [-1.652, 5.361, 13.411], [-4.748, -1.538, 16.693], [-2.85, 3.918, 16.594], [-2.203, 0.61, 16.516], [-5.359, 1.723, 16.595], [-0.425, 1.09, 19.516], [-2.967, -1.101, 19.574], [-1.065, 4.357, 19.46], [-3.572, 2.155, 19.579]]}, "structure_relaxed_in_r2scan": {"lattice_angstrom": [[-1.259, 6.541, 0.0], [-5.035, -4.361, 0.0], [2.965, -0.454, 39.067]], "species": ["Pb", "Pb", "Pb", "Ca", "Ca", "Pb", "Pb", "O", "O", "O", "O", "O", "O", "O", "C", "C", "C", "C", "C", "C", "C", "C", "C", "C", "C", "C", "C", "C", "C", "C", "C", "C", "C", "C", "C", "C", "C", "C", "C", "C", "C", "C", "C", "C", "C", "C", "C", "C", "C", "C", "C", "C", "C", "C", "C", "C", "C", "C", "C", "C", "C", "C", "C", "C", "C", "C", "C", "C", "C", "C", "C", "C", "C", "C", "C", "C", "C", "C", "C", "C", "C", "C", "C", "C", "C", "C", "C", "C", "C", "C", "C", "C", "C", "C", "C", "C", "C", "C", "C", "C", "C", "C", "C", "C", "C", "C", "C", "C", "C", "C", "C", "C", "C", "C", "C", "C", "C", "C", "C", "C", "C", "C", "C", "C", "C", "C", "C", "C", "C", "C", "C", "C", "C", "C", "C", "C", "C", "C", "C", "C", "C", "C", "C", "C", "C", "C", "C", "C", "C", "C", "C", "C", "C", "C", "C", "C", "C", "C", "C", "C", "C", "C", "C", "C", "C", "C", "C", "C", "O", "O", "O", "O", "O", "O", "O", "Pb", "Pb", "Ca", "Ca", "Pb", "Pb", "Pb", "Pb", "Pb", "Pb", "Ca"], "cartesian_positions_angstrom": [[-1.282, 2.425, -16.887], [-4.295, 3.376, -16.298], [-1.81, 5.587, -16.312], [-3.701, 0.116, -16.69], [-2.357, 3.367, -13.448], [-4.911, -3.117, -13.369], [-3.783, 0.414, -13.347], [-3.778, 2.222, -12.017], [-1.309, 2.167, -11.937], [-3.695, -2.086, -11.927], [-5.191, -0.099, -11.92], [-2.377, -0.017, -11.897], [-6.255, 2.009, -11.877], [-2.558, 4.454, -11.827], [-3.772, 2.174, -10.618], [-1.255, 2.17, -10.572], [-3.759, -2.177, -10.573], [-5.052, -0.026, -10.567], [-2.499, -0.004, -10.558], [-6.282, 2.158, -10.548], [-2.522, 4.373, -10.526], [-3.782, 0.726, -10.055], [-5.024, 2.908, -10.038], [-2.52, 2.898, -10.029], [-5.034, -1.462, -10.02], [-1.251, 0.727, -10.007], [-2.52, -1.444, -9.98], [-1.253, 5.086, -9.974], [-3.784, 0.728, -8.498], [-5.042, -1.458, -8.485], [-2.523, 2.902, -8.489], [-5.031, 2.906, -8.492], [-1.258, 0.727, -8.481], [-2.526, -1.45, -8.467], [-1.258, 5.087, -8.466], [-2.522, 1.452, -7.971], [-3.785, -0.725, -7.966], [-5.034, 1.455, -7.962], [-5.034, -2.909, -7.966], [-1.263, 3.632, -7.962], [-3.778, 3.633, -7.962], [-1.261, -0.725, -7.954], [-2.529, 1.455, -6.428], [-3.79, -0.723, -6.424], [-5.044, -2.905, -6.425], [-5.042, 1.458, -6.421], [-1.269, -0.722, -6.419], [-1.27, 3.632, -6.423], [-3.786, 3.635, -6.423], [-3.787, -2.179, -5.911], [-6.303, 2.185, -5.908], [-2.527, 4.363, -5.908], [-3.784, 2.182, -5.906], [-5.046, 0.002, -5.908], [-1.268, 2.18, -5.91], [-2.529, 0.004, -5.907], [-5.041, -4.358, -4.367], [-3.783, -2.178, -4.37], [-2.523, 4.363, -4.367], [-3.781, 2.181, -4.366], [-2.525, 0.001, -4.366], [-1.266, 2.182, -4.369], [-5.042, 0.002, -4.366], [-5.041, -1.453, -3.855], [-1.264, 5.09, -3.854], [-3.782, 0.728, -3.853], [-5.04, 2.909, -3.855], [-1.265, 0.73, -3.855], [-2.523, 2.91, -3.854], [-2.524, -1.454, -3.854], [-5.036, -1.454, -2.313], [-1.259, 5.088, -2.313], [-3.777, 0.727, -2.313], [-5.036, 2.907, -2.313], [-1.259, 0.727, -2.313], [-2.518, 2.907, -2.313], [-2.518, -1.454, -2.313], [-3.777, -0.727, -1.799], [-5.036, 1.454, -1.799], [-2.518, 1.454, -1.799], [-3.777, 3.634, -1.799], [-5.036, -2.907, -1.799], [-1.259, 3.634, -1.799], [-1.259, -0.727, -1.799], [-3.777, -0.727, -0.257], [-5.036, 1.454, -0.257], [-2.518, 1.454, -0.257], [-3.777, 3.634, -0.257], [-5.036, -2.907, -0.257], [-1.259, 3.634, -0.257], [-1.259, -0.727, -0.257], [-2.518, 0.0, 0.257], [-3.777, 2.18, 0.257], [-1.259, 2.18, 0.257], [-2.518, 4.361, 0.257], [-3.777, -2.18, 0.257], [-5.036, 0.0, 0.257], [-1.259, 6.541, 0.257], [-2.518, 0.0, 1.799], [-3.777, 2.18, 1.799], [-1.259, 2.18, 1.799], [-2.518, 4.361, 1.799], [-3.777, -2.18, 1.799], [-5.036, 0.0, 1.799], [-1.259, 6.541, 1.799], [-1.259, 0.727, 2.313], [-2.518, 2.907, 2.313], [-5.036, -1.454, 2.313], [-1.259, 5.088, 2.313], [-2.518, -1.454, 2.313], [-3.777, 0.727, 2.313], [-5.036, 2.907, 2.313], [-1.26, 0.727, 3.854], [-2.519, 2.91, 3.854], [-5.037, -1.455, 3.855], [-1.257, 5.088, 3.854], [-2.518, -1.452, 3.854], [-3.776, 0.727, 3.854], [-5.036, 2.908, 3.854], [-1.257, -0.727, 4.364], [-5.033, 1.454, 4.368], [-3.777, -0.727, 4.366], [-3.778, 3.636, 4.367], [-5.036, -2.91, 4.369], [-1.259, 3.635, 4.367], [-2.517, 1.456, 4.365], [-5.035, 1.451, 5.91], [-1.259, -0.73, 5.906], [-3.779, -0.731, 5.906], [-5.038, -2.909, 5.91], [-1.258, 3.633, 5.908], [-3.779, 3.634, 5.908], [-2.52, 1.454, 5.906], [-2.52, -0.001, 6.416], [-1.257, 6.537, 6.421], [-1.26, 2.182, 6.424], [-3.781, -2.183, 6.423], [-3.776, 2.182, 6.423], [-5.034, -0.003, 6.425], [-2.517, 4.358, 6.422], [-2.519, -0.002, 7.952], [-5.034, -4.367, 7.96], [-1.262, 2.184, 7.964], [-3.775, 2.181, 7.963], [-3.782, -2.186, 7.963], [-2.516, 4.359, 7.962], [-5.034, -0.004, 7.968], [-1.257, 0.728, 8.463], [-2.523, -1.458, 8.47], [-3.775, 0.731, 8.479], [-5.033, 2.902, 8.483], [-2.517, 2.913, 8.491], [-1.255, 5.08, 8.486], [-5.039, -1.456, 8.496], [-1.259, 0.73, 9.971], [-2.524, -1.455, 9.984], [-3.775, 0.729, 10.006], [-5.032, 2.899, 10.019], [-1.254, 5.08, 10.026], [-2.515, 2.917, 10.036], [-5.035, -1.459, 10.049], [-1.278, -0.715, 10.528], [-2.506, 1.459, 10.549], [-3.77, -0.709, 10.56], [-5.034, -2.927, 10.559], [-5.038, 1.454, 10.575], [-3.785, 3.653, 10.577], [-1.259, 3.635, 10.61], [-1.354, -0.704, 11.83], [-2.368, 1.417, 11.878], [-3.695, -0.605, 11.897], [-5.038, -3.086, 11.906], [-3.814, 3.752, 11.934], [-5.065, 1.407, 11.94], [-1.285, 3.629, 12.0], [-4.729, -1.652, 13.352], [-3.566, 2.18, 13.392], [-1.61, 5.32, 13.447], [-4.54, -1.568, 16.702], [-2.638, 3.794, 16.451], [-1.929, 0.466, 16.128], [-5.308, 1.671, 16.875], [-0.012, 1.137, 19.527], [-2.415, -1.026, 19.223], [-0.558, 4.313, 19.908], [-3.156, 2.218, 19.549]]}}, {"contact_face": "(111)", "contact_strains_percent": [-4.2, -4.2], "area_angstrom2": 38.4, "formula": "C140Ca5O14Pb13", "electron_barrier_eV": 4.14, "hole_barrier_eV": 1.16, "interface_energy_J_per_m2": -2.44, "k_mesh": [6, 6, 1], "largest_force_eV_per_angstrom": 0.265, "relaxation_settled": true, "thickest_mixed_layer_angstrom": 0.0, "contact_atoms": 18, "contact_atoms_over_3.6_angstrom_from_the_semiconductors": 12, "structure_from_the_learned_potential": {"lattice_angstrom": [[-1.259, 6.541, 0.0], [-5.035, -4.361, 0.0], [2.276, 1.388, 36.865]], "species": ["Pb", "Pb", "Pb", "Ca", "Ca", "Pb", "Pb", "O", "O", "O", "O", "O", "O", "O", "C", "C", "C", "C", "C", "C", "C", "C", "C", "C", "C", "C", "C", "C", "C", "C", "C", "C", "C", "C", "C", "C", "C", "C", "C", "C", "C", "C", "C", "C", "C", "C", "C", "C", "C", "C", "C", "C", "C", "C", "C", "C", "C", "C", "C", "C", "C", "C", "C", "C", "C", "C", "C", "C", "C", "C", "C", "C", "C", "C", "C", "C", "C", "C", "C", "C", "C", "C", "C", "C", "C", "C", "C", "C", "C", "C", "C", "C", "C", "C", "C", "C", "C", "C", "C", "C", "C", "C", "C", "C", "C", "C", "C", "C", "C", "C", "C", "C", "C", "C", "C", "C", "C", "C", "C", "C", "C", "C", "C", "C", "C", "C", "C", "C", "C", "C", "C", "C", "C", "C", "C", "C", "C", "C", "C", "C", "C", "C", "C", "C", "C", "C", "C", "C", "C", "C", "C", "C", "C", "C", "O", "O", "O", "O", "O", "O", "O", "Pb", "Pb", "Ca", "Ca", "Pb", "Pb", "Pb", "Pb", "Pb", "Pb", "Ca"], "cartesian_positions_angstrom": [[-0.837, 0.023, -14.472], [-1.437, 3.329, -14.403], [-3.975, 1.098, -14.47], [-3.349, -2.179, -14.627], [-5.503, 1.27, -11.356], [-2.235, 1.603, -11.271], [-3.648, -1.995, -11.241], [-3.81, 0.701, -9.969], [-5.001, 2.85, -9.894], [-5.154, -1.43, -9.889], [-2.576, 3.046, -9.84], [-1.105, 0.642, -9.851], [-2.377, -1.338, -9.807], [-1.342, 5.006, -9.752], [-3.777, 0.728, -8.558], [-5.05, -1.452, -8.514], [-5.028, 2.909, -8.505], [-2.525, 2.919, -8.493], [-1.235, 0.719, -8.492], [-2.505, -1.438, -8.469], [-1.279, 5.068, -8.448], [-2.519, 1.45, -7.999], [-3.786, -0.719, -7.986], [-5.027, 1.451, -7.973], [-5.029, -2.902, -7.964], [-3.776, 3.638, -7.948], [-1.26, 3.621, -7.924], [-1.26, -0.722, -7.906], [-2.518, 1.446, -6.442], [-3.781, -0.718, -6.44], [-5.029, 1.453, -6.432], [-5.031, -2.908, -6.428], [-3.778, 3.638, -6.42], [-1.26, 3.621, -6.412], [-1.257, -0.725, -6.402], [-3.773, 2.179, -5.914], [-1.26, 2.17, -5.904], [-3.778, -2.176, -5.91], [-5.029, -4.359, -5.903], [-2.52, 0.0, -5.907], [-5.036, -0.002, -5.905], [-2.516, 4.358, -5.895], [-3.777, -2.176, -4.367], [-1.26, 2.173, -4.365], [-3.772, 2.18, -4.37], [-6.288, 2.178, -4.368], [-2.518, 0.003, -4.369], [-2.514, 4.356, -4.364], [-5.033, -0.003, -4.366], [-5.037, -1.457, -3.852], [-1.255, 5.086, -3.852], [-3.776, 0.726, -3.853], [-5.033, 2.908, -3.856], [-1.254, 0.723, -3.851], [-2.515, 2.904, -3.851], [-2.514, -1.454, -3.855], [-5.036, -1.454, -2.313], [-1.259, 5.088, -2.313], [-3.777, 0.727, -2.313], [-5.036, 2.907, -2.313], [-1.259, 0.727, -2.313], [-2.518, 2.907, -2.313], [-2.518, -1.454, -2.313], [-3.777, -0.727, -1.799], [-5.036, 1.454, -1.799], [-2.518, 1.454, -1.799], [-3.777, 3.634, -1.799], [-5.036, -2.907, -1.799], [-1.259, 3.634, -1.799], [-1.259, -0.727, -1.799], [-3.777, -0.727, -0.257], [-5.036, 1.454, -0.257], [-2.518, 1.454, -0.257], [-3.777, 3.634, -0.257], [-5.036, -2.907, -0.257], [-1.259, 3.634, -0.257], [-1.259, -0.727, -0.257], [-2.518, 0.0, 0.257], [-3.777, 2.18, 0.257], [-1.259, 2.18, 0.257], [-2.518, 4.361, 0.257], [-3.777, -2.18, 0.257], [-5.036, 0.0, 0.257], [-1.259, 6.541, 0.257], [-2.518, 0.0, 1.799], [-3.777, 2.18, 1.799], [-1.259, 2.18, 1.799], [-2.518, 4.361, 1.799], [-3.777, -2.18, 1.799], [-5.036, 0.0, 1.799], [-1.259, 6.541, 1.799], [-1.259, 0.727, 2.313], [-2.518, 2.907, 2.313], [-5.036, -1.454, 2.313], [-1.259, 5.088, 2.313], [-2.518, -1.454, 2.313], [-3.777, 0.727, 2.313], [-5.036, 2.907, 2.313], [-1.257, 0.722, 3.851], [-2.517, 2.905, 3.854], [-5.035, -1.456, 3.852], [-1.252, 5.085, 3.853], [-2.516, -1.454, 3.853], [-3.774, 0.724, 3.851], [-5.032, 2.901, 3.855], [-5.035, -2.91, 4.362], [-1.257, 3.632, 4.367], [-1.254, -0.731, 4.364], [-2.517, 1.45, 4.363], [-3.776, 3.635, 4.369], [-3.778, -0.729, 4.364], [-5.029, 1.448, 4.371], [-1.254, 3.633, 5.905], [-5.034, -2.915, 5.904], [-1.256, -0.73, 5.901], [-2.512, 1.458, 5.902], [-3.776, 3.633, 5.909], [-3.774, -0.724, 5.904], [-5.027, 1.45, 5.911], [-2.513, 4.358, 6.418], [-6.288, 2.17, 6.421], [-1.254, 2.184, 6.423], [-2.512, 0.004, 6.418], [-3.782, -2.181, 6.418], [-3.77, 2.182, 6.423], [-5.033, -0.005, 6.426], [-2.509, 4.357, 7.957], [-2.512, 0.002, 7.952], [-1.251, 6.536, 7.958], [-3.772, 2.178, 7.963], [-3.776, -2.185, 7.959], [-1.25, 2.178, 7.966], [-5.028, -0.006, 7.97], [-2.518, -1.456, 8.453], [-1.247, 0.725, 8.467], [-3.769, 0.727, 8.479], [-5.033, 2.901, 8.48], [-2.51, 2.909, 8.482], [-1.247, 5.082, 8.484], [-5.034, -1.46, 8.5], [-2.521, -1.457, 9.956], [-1.249, 0.724, 9.974], [-3.761, 0.728, 10.002], [-5.03, 2.896, 10.015], [-1.239, 5.075, 10.021], [-2.507, 2.914, 10.026], [-5.032, -1.462, 10.063], [-1.273, -0.738, 10.492], [-2.488, 1.45, 10.525], [-3.761, -0.719, 10.541], [-3.78, 3.646, 10.533], [-5.011, 1.446, 10.562], [-5.028, -2.939, 10.571], [-1.259, 3.636, 10.608], [-1.366, -0.76, 11.796], [-2.343, 1.395, 11.869], [-3.658, -0.612, 11.887], [-3.833, 3.781, 11.889], [-5.009, 1.408, 11.95], [-5.02, -3.079, 11.955], [-1.328, 3.684, 12.022], [-3.472, 2.295, 13.286], [-4.826, -1.494, 13.322], [-1.561, 5.848, 13.4], [-3.587, 2.144, 16.652], [-2.895, -1.103, 16.338], [-1.055, 4.31, 16.465], [-0.419, 1.061, 16.457], [-5.576, 1.794, 19.396], [-2.432, 0.717, 19.493], [-3.052, 3.988, 19.424], [-4.931, -1.479, 19.421]]}, "structure_relaxed_in_r2scan": {"lattice_angstrom": [[-1.259, 6.541, 0.0], [-5.035, -4.361, 0.0], [2.168, 0.767, 37.105]], "species": ["Pb", "Pb", "Pb", "Ca", "Ca", "Pb", "Pb", "O", "O", "O", "O", "O", "O", "O", "C", "C", "C", "C", "C", "C", "C", "C", "C", "C", "C", "C", "C", "C", "C", "C", "C", "C", "C", "C", "C", "C", "C", "C", "C", "C", "C", "C", "C", "C", "C", "C", "C", "C", "C", "C", "C", "C", "C", "C", "C", "C", "C", "C", "C", "C", "C", "C", "C", "C", "C", "C", "C", "C", "C", "C", "C", "C", "C", "C", "C", "C", "C", "C", "C", "C", "C", "C", "C", "C", "C", "C", "C", "C", "C", "C", "C", "C", "C", "C", "C", "C", "C", "C", "C", "C", "C", "C", "C", "C", "C", "C", "C", "C", "C", "C", "C", "C", "C", "C", "C", "C", "C", "C", "C", "C", "C", "C", "C", "C", "C", "C", "C", "C", "C", "C", "C", "C", "C", "C", "C", "C", "C", "C", "C", "C", "C", "C", "C", "C", "C", "C", "C", "C", "C", "C", "C", "C", "C", "C", "O", "O", "O", "O", "O", "O", "O", "Pb", "Pb", "Ca", "Ca", "Pb", "Pb", "Pb", "Pb", "Pb", "Pb", "Ca"], "cartesian_positions_angstrom": [[-0.764, 0.246, -14.226], [-1.429, 3.545, -14.285], [-4.081, 1.343, -14.855], [-3.326, -1.891, -14.647], [-5.438, 1.213, -11.404], [-2.262, 1.592, -11.33], [-3.644, -2.029, -11.293], [-3.815, 0.689, -9.932], [-5.013, 2.839, -9.904], [-5.148, -1.433, -9.889], [-2.573, 3.031, -9.843], [-1.118, 0.649, -9.859], [-2.405, -1.339, -9.817], [-1.346, 5.022, -9.773], [-3.777, 0.715, -8.552], [-5.043, -1.456, -8.526], [-5.026, 2.893, -8.528], [-2.522, 2.911, -8.508], [-1.231, 0.718, -8.514], [-2.505, -1.448, -8.487], [-1.275, 5.069, -8.473], [-2.52, 1.445, -7.998], [-3.783, -0.721, -7.975], [-5.032, 1.452, -7.972], [-5.024, -2.906, -7.972], [-3.782, 3.634, -7.958], [-1.262, 3.625, -7.933], [-1.265, -0.721, -7.92], [-2.516, 1.451, -6.445], [-3.781, -0.724, -6.432], [-5.034, 1.452, -6.433], [-5.032, -2.909, -6.433], [-3.781, 3.633, -6.427], [-1.261, 3.626, -6.417], [-1.261, -0.722, -6.412], [-3.775, 2.177, -5.917], [-1.257, 2.175, -5.909], [-3.778, -2.178, -5.912], [-5.033, -4.36, -5.905], [-2.522, 0.004, -5.908], [-5.036, 0.0, -5.908], [-2.52, 4.361, -5.902], [-3.777, -2.178, -4.37], [-1.262, 2.178, -4.368], [-3.778, 2.182, -4.374], [-6.292, 2.179, -4.366], [-2.522, 0.002, -4.367], [-2.52, 4.358, -4.367], [-5.034, 0.0, -4.368], [-5.036, -1.455, -3.855], [-1.258, 5.084, -3.854], [-3.777, 0.73, -3.854], [-5.035, 2.909, -3.854], [-1.259, 0.726, -3.854], [-2.52, 2.905, -3.853], [-2.518, -1.453, -3.854], [-5.036, -1.454, -2.313], [-1.259, 5.088, -2.313], [-3.777, 0.727, -2.313], [-5.036, 2.907, -2.313], [-1.259, 0.727, -2.313], [-2.518, 2.907, -2.313], [-2.518, -1.454, -2.313], [-3.777, -0.727, -1.799], [-5.036, 1.454, -1.799], [-2.518, 1.454, -1.799], [-3.777, 3.634, -1.799], [-5.036, -2.907, -1.799], [-1.259, 3.634, -1.799], [-1.259, -0.727, -1.799], [-3.777, -0.727, -0.257], [-5.036, 1.454, -0.257], [-2.518, 1.454, -0.257], [-3.777, 3.634, -0.257], [-5.036, -2.907, -0.257], [-1.259, 3.634, -0.257], [-1.259, -0.727, -0.257], [-2.518, 0.0, 0.257], [-3.777, 2.18, 0.257], [-1.259, 2.18, 0.257], [-2.518, 4.361, 0.257], [-3.777, -2.18, 0.257], [-5.036, 0.0, 0.257], [-1.259, 6.541, 0.257], [-2.518, 0.0, 1.799], [-3.777, 2.18, 1.799], [-1.259, 2.18, 1.799], [-2.518, 4.361, 1.799], [-3.777, -2.18, 1.799], [-5.036, 0.0, 1.799], [-1.259, 6.541, 1.799], [-1.259, 0.727, 2.313], [-2.518, 2.907, 2.313], [-5.036, -1.454, 2.313], [-1.259, 5.088, 2.313], [-2.518, -1.454, 2.313], [-3.777, 0.727, 2.313], [-5.036, 2.907, 2.313], [-1.26, 0.724, 3.854], [-2.522, 2.908, 3.854], [-5.039, -1.457, 3.854], [-1.258, 5.083, 3.854], [-2.519, -1.455, 3.854], [-3.779, 0.727, 3.854], [-5.038, 2.908, 3.855], [-5.038, -2.91, 4.372], [-1.261, 3.63, 4.37], [-1.258, -0.73, 4.366], [-2.518, 1.454, 4.365], [-3.779, 3.634, 4.372], [-3.779, -0.728, 4.364], [-5.037, 1.454, 4.368], [-1.257, 3.635, 5.911], [-5.041, -2.909, 5.912], [-1.261, -0.729, 5.907], [-2.518, 1.452, 5.907], [-3.782, 3.63, 5.914], [-3.785, -0.728, 5.905], [-5.034, 1.452, 5.91], [-2.518, 4.358, 6.421], [-6.294, 2.175, 6.42], [-1.262, 2.183, 6.426], [-2.523, -0.002, 6.417], [-3.784, -2.181, 6.424], [-3.774, 2.178, 6.428], [-5.036, -0.0, 6.433], [-2.514, 4.363, 7.96], [-2.517, 0.002, 7.953], [-1.261, 6.539, 7.96], [-3.775, 2.184, 7.97], [-3.785, -2.187, 7.965], [-1.258, 2.183, 7.968], [-5.035, -0.005, 7.977], [-2.525, -1.454, 8.46], [-1.255, 0.729, 8.477], [-3.774, 0.732, 8.48], [-5.041, 2.901, 8.488], [-2.515, 2.914, 8.489], [-1.253, 5.088, 8.49], [-5.038, -1.457, 8.505], [-2.527, -1.453, 9.964], [-1.253, 0.728, 9.997], [-3.773, 0.736, 10.009], [-5.038, 2.904, 10.028], [-1.247, 5.084, 10.027], [-2.518, 2.917, 10.028], [-5.04, -1.456, 10.061], [-1.283, -0.737, 10.526], [-2.503, 1.455, 10.549], [-3.774, -0.707, 10.556], [-3.793, 3.658, 10.555], [-5.026, 1.46, 10.593], [-5.035, -2.913, 10.594], [-1.277, 3.647, 10.606], [-1.337, -0.775, 11.827], [-2.368, 1.385, 11.885], [-3.665, -0.623, 11.886], [-3.844, 3.782, 11.892], [-5.013, 1.431, 11.97], [-5.025, -2.991, 11.966], [-1.357, 3.676, 11.979], [-3.406, 2.373, 13.355], [-4.89, -1.335, 13.404], [-1.55, 6.184, 13.442], [-3.395, 2.253, 16.744], [-2.567, -0.953, 16.153], [-0.963, 4.557, 16.92], [-0.175, 1.246, 16.504], [-5.148, 1.688, 20.001], [-2.057, 0.478, 19.263], [-2.754, 3.846, 19.584], [-4.647, -1.607, 19.602]]}}], "notes_on_the_results": {"notes": ["the relaxation of cell 1 stopped before it had settled, so those values aren't a fully relaxed interface's", "the search could add or remove atoms at the chemical potentials given, as if from a reservoir, and the interface energy includes what that gained; had the two crystals been their only source, with pure elements left over, the same cells would give −2.33 J/m², or less if those elements reacted in turn"]}, "run_times": ["structure search with the learned potential PET-MAD, 2 runs (172 to 186 atoms): 1,700 to 1,983 s each on 16 vCPUs (AMD EPYC).", "r²SCAN relaxation in our DFT code, 2 runs (172 to 186 atoms): 197 to 332 s each on 16 vCPUs (AMD EPYC).", "r²SCAN single point in our DFT code, 2 runs (172 to 186 atoms): 1,265 to 1,724 s each on 16 vCPUs (AMD EPYC, Intel Xeon)."]}